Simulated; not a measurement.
{"material": "amorphous Si₇₆K₂₄ oxide", "family": "silicate glasses and oxynitrides", "design": {"base": "Si", "second": "K", "second_percent": 24, "third": null, "third_percent": 0, "fourth": null, "fourth_percent": 0, "nitrogen": 0}, "nominal_atomic_percent": {"K": 9.09, "O": 62.12, "Si": 28.79}, "method": "The learned potential PET-MAD-S 1.6 cooled 6 melts of about 100 atoms (starting temperature 4000 to 4300 K) at 89 to 95 K/ps, with its pressure corrected to DFT's, to 45% of their starting temperature, and then to 300 K in a few ps. r²SCAN+rVV10 then relaxed each glass's atoms and volume at 0 K. Springs kept the hot anions from pairing. So fast a quench leaves more disorder than a real glass has, and the composition may really crystallise or unmix. VASP then calculated the cells in r²SCAN+rVV10 at one k-point, without spin. A cell counts as relaxed if no force is over 0.15 eV/Å. A learned potential proposes how the ions follow a strain or a field, and directions in which it slides are pinned. That can leave one cell's modulus a fifth too high. The moduli are Voigt's averages, an upper bound. Neighbours are counted within 1.32 times the cation's usual distance to its three nearest anions, and their means are over the cations. The mean bond length averages each kind of bond's median. The formation energy is from the elements' crystals and molecules, whose runs had their own cutoff and k-meshes, with no correction. The electrons' responses are plain r²SCAN's. The spectrum is of independent electrons on a finer mesh, with the empty bands raised by HSE06's shift. Tauc's line is fitted where α is 30,000 to 200,000 per cm, and no gap is given where it ends well below the cells' lowest transitions. The index is at 633 nm, from ε∞ in a finite field, with that spectrum's dispersion.", "check_against_measurements": {"summary": "Against measurements on dense films and bulk glasses of oxides and oxynitrides, this method's mean error, and its root-mean-square error in a change, were: density 1% low and 5% (45 cases); Young's modulus 18% low and 21% (29 cases); index 1% high and 3% (34 cases); dielectric constant κ 3% low and 37% (76 cases); Tauc gap 13% low and 23% (31 cases, and 1 with no value). Over amorphous materials of all sorts, they were 1% high and 2% for 50 bond lengths, and 1% high and 13% for 53 coordination numbers. No formation energy or thermal conductivity was compared.", "properties": {"density": {"bar": "met", "least_change_taken_as_resolved": "12%"}, "Young's modulus": {"bar": "missed, with an error in a change of 21% (23% among films), against a bar of 11% and 64% for predicting no change", "least_change_taken_as_resolved": "26%"}, "refractive index": {"bar": "missed, with an error in a change of 4.1% among films, against a bar of 3.5% and 19% for predicting no change", "least_change_taken_as_resolved": "7%"}, "dielectric constant κ": {"bar": "missed, with an error in a change of 37% (45% among films), against a bar of 15% and 90% for predicting no change", "least_change_taken_as_resolved": "57%"}, "Tauc gap": {"bar": "missed, with an error in a change of 23%, against a bar of 9% and 39% for predicting no change", "least_change_taken_as_resolved": "26%"}, "mean bond length": {"bar": "missed, with an error in a change of 2.7% among films, against a bar of 2% and 22% for predicting no change", "least_change_taken_as_resolved": "4%"}, "mean coordination number": {"bar": "missed, with an error in a change of 13% (15% among films), against a bar of 10% and 69% for predicting no change", "least_change_taken_as_resolved": "17%"}}}, "density_g_per_cm3": {"mean": 2.222, "standard_error": 0.017, "cells": 6}, "youngs_modulus_gpa": {"mean": 40.703, "standard_error": 1.9, "cells": 6}, "refractive_index": {"mean": 1.465, "standard_error": 0.003, "cells": 4}, "static_dielectric_constant": {"mean": 5.151, "standard_error": 0.168, "cells": 4}, "tauc_gap_ev": {"mean": 6.438, "standard_error": 0.072, "cells": 4}, "mean_coordination": {"mean": 4.568, "standard_error": 0.061, "cells": 6}, "mean_bond_length_angstrom": {"mean": 2.039, "standard_error": 0.024, "cells": 6}, "formation_energy_ev_per_atom": {"mean": -2.871, "standard_error": 0.01, "cells": 6}, "reuss_lower_bound_on_youngs_modulus_gpa": 31.632, "neighbours": {"K": {"O": {"number": 6.315, "median_distance_angstrom": 2.881}}, "O": {"K": {"number": 0.914, "median_distance_angstrom": 2.881}, "Si": {"number": 1.866, "median_distance_angstrom": 1.626}}, "Si": {"O": {"number": 4.023, "median_distance_angstrom": 1.626}}}, "spectrum": {"note": "Near and below the gap it includes the defect states that so fast a quench leaves.", "photon_energy_ev": [5.4, 5.9, 6.4, 6.9, 7.4, 7.9, 8.4, 8.9, 9.4], "epsilon_2": [0.006, 0.025, 0.067, 0.085, 0.13, 0.235, 0.322, 0.527, 0.778]}, "notes_on_the_results": {"remarks": ["HSE06's highest filled and lowest empty levels at Γ, which may be a defect's, lie 5.22, 5.52, 5.38, 4.65 eV apart in the cells. It puts the six levels on each side of the gap 0.97 eV further apart, on average, than r²SCAN does.", "Tauc's line is fitted to the cells' mean r²SCAN spectrum of independent electrons, raised by that much, where α is 30,000 to 200,000 cm⁻¹. α first reaches 10,000 cm⁻¹ at 6.25 eV and 100,000 cm⁻¹ at 8.60 eV.", "The cells' own indices are 1.460, 1.473, 1.460, 1.467, and those cells' mean density is 2.226 g/cm³."]}, "run_times": ["melt and quench on the learned potential PET-MAD-S 1.6 (with VASP's single points, to correct its pressure), 6 runs (96 to 102 atoms): 3,376 to 11,395 s each on 4 vCPUs (AMD EPYC, Intel Xeon).", "r²SCAN+rVV10 relaxation in VASP, 6 runs (96 to 102 atoms): 307 to 1,475 s each on 16 vCPUs (AMD EPYC, Intel Xeon).", "r²SCAN response to a field in VASP, 4 runs (99 to 102 atoms): 767 to 1,479 s each on 16 vCPUs (AMD EPYC, Intel Xeon).", "r²SCAN+rVV10 force constants in VASP, 4 runs (99 to 102 atoms): 575 to 967 s each on 16 vCPUs (AMD EPYC, Intel Xeon).", "r²SCAN+rVV10 elastic constants in VASP, 6 runs (96 to 102 atoms): 670 to 1,703 s each on 16 vCPUs (AMD EPYC, Intel Xeon).", "HSE06 levels in VASP, 4 runs (99 to 102 atoms): 154 to 232 s each on 16 vCPUs (AMD EPYC, Intel Xeon).", "r²SCAN optical spectrum in VASP, 4 runs (99 to 102 atoms): 575 to 959 s each on 16 vCPUs (AMD EPYC, Intel Xeon).", "r²SCAN response to a field in VASP (again, by damped steps, as the Born charges had missed their sum rule), 2 runs (99 to 102 atoms): 2,000 to 2,316 s each on 16 vCPUs (AMD EPYC, Intel Xeon)."]}